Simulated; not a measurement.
{"formula": "RaRu2Xe5F22", "space_group": "Fmmm", "property": "Mössbauer parameters", "of": {"nucleus": "99Ru"}, "method": {"name": "r²SCAN", "program": "dft", "known_error": "In our tests its isomer shifts missed 11 measured ones by 0.06 mm/s on average, of a range of 1.9."}, "notes": ["The parameters are for atoms at rest. Velocities are for the γ ray of 89.4 keV. The coupling is eQVzz, for the excited level's tabulated quadrupole moment Q of +231 mb (Stone, IAEA, INDC(NDS)-0833, 2021).", "The hyperfine field rests on the calculated magnetic order, leaves out its orbital and dipolar parts, which can be as large, and isn't given as a value. In our tests on two oxides, with parallel spins, it was 0.9 and 2.9 times the measured one.", "The isomer shift is against Ru metal, from the density at the nucleus by a straight line that is fitted to the measured shifts of 11 sites. Four of those are complex ions, which we calculated in salts of our own choice. We haven't compared this nucleus's calculated couplings with measured ones.", "Spin–orbit coupling is left out, which can move the gradients at and beside Xe. In our tests it moved some heavy elements' by next to nothing, and Bi's in Bi₂Se₃ by over half.", "The gradients are those of the magnetic state, whose order, uneven filling of the orbitals or slight distortion can give a site a gradient or an asymmetry that the structure's symmetry forbids.", "The gradient at Ru depends on how its open d shell is filled, which spin–orbit coupling, left out here, can change. In our tests on four salts of Fe with nearly degenerate d orbitals, the splittings were mostly 1.6 to 3 times too large.", "The remaining notes are on the crystal's structure and ground state.", "Nearly all the compounds of Ra from which the hull is built are copies of like elements' compounds, so a missing competing phase is likelier than usual.", "The magnetic orders were compared without spin–orbit coupling, which is strong on Ru, and can change which is lowest.", "r²SCAN can choose the wrong magnetic order, or give one to a crystal that really has none."], "caution": "The crystal's structure or ground state is in some doubt; see the notes after the results.", "structure": {"cell": {"a": 12.307, "b": 13.808, "c": 13.801}, "sites": [["Ra", "4a", 0, 0, 0], ["Ru", "8e", 0.25, 0.25, 0], ["Xe", "4b", 0, 0, 0.5], ["Xe", "8c", 0, 0.25, 0.25], ["Xe", "8d", 0.25, 0, 0.25], ["F", "8i", 0, 0, 0.3546], ["F", "16m", 0, 0.122, 0.1797], ["F", "16n", 0.1881, 0, 0.1152], ["F", "16o", 0.1242, 0.1734, 0], ["F", "32p", 0.1876, 0.1726, 0.4043]], "relaxed_in": "r²SCAN", "starting_structure": "a guess, made by putting other elements into another crystal's structure, with its cell estimated from like compounds, by learned potentials and a fit to DFT's volumes"}, "values": {"sites": {"Ru": {"isomer_shift_mm_per_s": 0.08, "quadrupole_coupling_mm_per_s": 0.21, "Vzz_1e21_V_per_m2": 2.77, "asymmetry": 0.03, "Vzz_axis": "towards a neighbouring F", "contact_hyperfine_field_T": null}}}, "ground_state": {"method": "r²SCAN", "program": "dft", "energy_above_hull_meV_per_atom": 0, "magnetic_order": "ferromagnetic", "kind_of_order_is_decided_in_this_method": false}, "notes_on_the_results": {"notes": ["At Ru the calculation gives a contact hyperfine field of −57.1 T, counted as positive along the crystal's net spin moment.", "By Löwdin's projections, Ru's d orbitals hold 5.56 electrons, and dxy + dx²−y² − (dxz + dyz)/2 − dz² is +0.01, with z along the axis of Vzz. These counts move charge from anions to cations, so they compare only between sites with like neighbours, and to about 0.03 electron. A positive imbalance makes Vzz more positive, but uneven p orbitals, which aren't counted, often outweigh it.", "The remaining notes are on the crystal's structure and ground state.", "The magnetic order is undecided, since the lowest states are too close to rank with confidence.", "The gap depends on the order: in r²SCAN and on the same k-points, another state, with opposed spins and no net moment, has a gap that is 0.05 eV wider.", "Without a U, the gap in r²SCAN of a compound with moments on an open d shell can be several times too narrow."]}, "run_times": {"this_property": ["r²SCAN single point with electric field gradients (30 atoms, 4×4×4 k-mesh, spin-polarised): 45 s on 16 vCPUs (Intel Xeon).", "r²SCAN single point (30 atoms, 4×4×4 k-mesh, spin-polarised): 55 s on 16 vCPUs (Intel Xeon).", "Together these used 27 vCPU-minutes."]}}